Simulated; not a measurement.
{"formula": "Cs2H6TeO6Cl2", "space_group": "P2_1/c", "property": "shifts of the vibrations at Γ with pressure", "method": {"name": "harmonic modes at Γ, from force constants by perturbation theory in r²SCAN, in cells with 2% less and more volume, with the shape and atoms relaxed", "program": "The DFT code, with our own scripts for the modes and their slopes", "known_error": "In our tests on 14 insulators without moments, half of 62 measured slopes, all under 10 cm⁻¹ per GPa, were met within 0.4, and nine in ten within 1.1."}, "notes": ["A Grüneisen parameter is −d ln ν/d ln V, and a slope is that times the frequency over the bulk modulus, both at zero pressure and 0 K.", "Under 50 cm⁻¹ neither a Grüneisen parameter nor a slope counts as a value, since a small error in the forces can change them much.", "In our tests, two codes' Grüneisen parameters differed by up to 0.15 for lines above 170 cm⁻¹, and mostly by up to 0.4 for those from 90 to 150, and none under 90 was compared. For a line near 90 cm⁻¹ that pressure softens fast, they were −5.9 and −4.4.", "Polar modes are taken at their transverse frequencies.", "The cell's angles change too, so the axes' changes needn't add up to the volume's.", "The values leave out spin–orbit coupling.", "The remaining notes are on the crystal's structure and ground state.", "The gap in r²SCAN is typically 20 to 30% too narrow, by our tests."], "structure": {"cell": {"a": 6.282, "b": 11.191, "c": 7.923, "beta": 107.83}, "sites": [["Cs", "4e", 0.2417, 0.1301, 0.5577], ["H", "4e", 0.1556, 0.6429, 0.3315], ["H", "4e", 0.2188, 0.6534, 0.6999], ["H", "4e", 0.3821, 0.0795, 0.0744], ["Te", "2a", 0, 0, 0], ["Cl", "4e", 0.3774, 0.6692, 0.1877], ["O", "4e", 0.0168, 0.6406, 0.3654], ["O", "4e", 0.1733, 0.5723, 0.7213], ["O", "4e", 0.2643, 0.0674, 0.9613]], "relaxed_in": "r²SCAN", "starting_structure": "a measured one from the Crystallography Open Database"}, "values": {"highest_mode_slope_cm-1_per_GPa": -19.4, "highest_mode_gruneisen_parameter": -0.1, "least_gruneisen_parameter_of_modes_from_50_cm-1": -0.15, "modes": [{"frequency_cm-1": 37, "symmetry": "Au", "allowed_in": "infrared", "gruneisen_parameter": null, "slope_cm-1_per_GPa": null, "kinetic_energy_and_motion": "Cs 49%, Te 25%, O 17%"}, {"frequency_cm-1": 40, "symmetry": "Ag", "allowed_in": "Raman", "gruneisen_parameter": null, "slope_cm-1_per_GPa": null, "kinetic_energy_and_motion": "Cs 86%"}, {"frequency_cm-1": 42, "symmetry": "Au", "allowed_in": "infrared", "gruneisen_parameter": null, "slope_cm-1_per_GPa": null, "kinetic_energy_and_motion": "Cs 88%"}, {"frequency_cm-1": 43, "symmetry": "Bg", "allowed_in": "Raman", "gruneisen_parameter": null, "slope_cm-1_per_GPa": null, "kinetic_energy_and_motion": "Cs 85%"}, {"frequency_cm-1": 48, "symmetry": "Ag", "allowed_in": "Raman", "gruneisen_parameter": null, "slope_cm-1_per_GPa": null, "kinetic_energy_and_motion": "Cs 88%"}, {"frequency_cm-1": 49, "symmetry": "Bu", "allowed_in": "infrared", "gruneisen_parameter": null, "slope_cm-1_per_GPa": null, "kinetic_energy_and_motion": "Cs 60%, Te 20%"}, {"frequency_cm-1": 50, "symmetry": "Au", "allowed_in": "infrared", "gruneisen_parameter": null, "slope_cm-1_per_GPa": null, "kinetic_energy_and_motion": "Te 51%, O 32%; shifts H₆TeO₆ groups"}, {"frequency_cm-1": 54, "symmetry": "Ag", "allowed_in": "Raman", "gruneisen_parameter": 2.2, "slope_cm-1_per_GPa": 6.3, "kinetic_energy_and_motion": "Cs 91%"}, {"frequency_cm-1": 54, "symmetry": "Bg", "allowed_in": "Raman", "gruneisen_parameter": 2.5, "slope_cm-1_per_GPa": 7.1, "kinetic_energy_and_motion": "Cs 95%"}, {"frequency_cm-1": 57, "symmetry": "Bu", "allowed_in": "infrared", "gruneisen_parameter": 2.1, "slope_cm-1_per_GPa": 6.5, "kinetic_energy_and_motion": "Cs 70%, Te 17%"}, {"frequency_cm-1": 60, "symmetry": "Au", "allowed_in": "infrared", "gruneisen_parameter": 2.2, "slope_cm-1_per_GPa": 7.0, "kinetic_energy_and_motion": "Cs 46%, Te 23%, O 19%"}, {"frequency_cm-1": 67, "symmetry": "Bu", "allowed_in": "infrared", "gruneisen_parameter": 2.3, "slope_cm-1_per_GPa": 8.4, "kinetic_energy_and_motion": "Te 46%, O 34%, Cs 17%; shifts H₆TeO₆ groups"}, {"frequency_cm-1": 68, "symmetry": "Bg", "allowed_in": "Raman", "gruneisen_parameter": 2.3, "slope_cm-1_per_GPa": 8.2, "kinetic_energy_and_motion": "Cs 94%"}, {"frequency_cm-1": 74, "symmetry": "Bu", "allowed_in": "infrared", "gruneisen_parameter": 3.2, "slope_cm-1_per_GPa": 12.6, "kinetic_energy_and_motion": "Cs 49%, Te 20%, O 16%"}, {"frequency_cm-1": 82, "symmetry": "Au", "allowed_in": "infrared", "gruneisen_parameter": 3.0, "slope_cm-1_per_GPa": 13.1, "kinetic_energy_and_motion": "Cs 48%, Te 25%, O 20%"}, {"frequency_cm-1": 88, "symmetry": "Ag", "allowed_in": "Raman", "gruneisen_parameter": 2.4, "slope_cm-1_per_GPa": 11.3, "kinetic_energy_and_motion": "O 73%, Cl 21%; turns H₆TeO₆ groups"}, {"frequency_cm-1": 89, "symmetry": "Bg", "allowed_in": "Raman", "gruneisen_parameter": 2.3, "slope_cm-1_per_GPa": 11.0, "kinetic_energy_and_motion": "O 62%, Cl 20%, Cs 15%; turns H₆TeO₆ groups"}, {"frequency_cm-1": 97, "symmetry": "Ag", "allowed_in": "Raman", "gruneisen_parameter": 2.0, "slope_cm-1_per_GPa": 10.2, "kinetic_energy_and_motion": "Cl 59%, O 25%"}, {"frequency_cm-1": 98, "symmetry": "Bg", "allowed_in": "Raman", "gruneisen_parameter": 1.3, "slope_cm-1_per_GPa": 6.8, "kinetic_energy_and_motion": "O 50%, Cl 47%"}, {"frequency_cm-1": 111, "symmetry": "Au", "allowed_in": "infrared", "gruneisen_parameter": 2.0, "slope_cm-1_per_GPa": 11.8, "kinetic_energy_and_motion": "Cl 77%"}, {"frequency_cm-1": 113, "symmetry": "Bu", "allowed_in": "infrared", "gruneisen_parameter": 1.7, "slope_cm-1_per_GPa": 10.2, "kinetic_energy_and_motion": "Cl 74%"}, {"frequency_cm-1": 114, "symmetry": "Bg", "allowed_in": "Raman", "gruneisen_parameter": 1.7, "slope_cm-1_per_GPa": 10.3, "kinetic_energy_and_motion": "O 50%, Cl 44%"}, {"frequency_cm-1": 114, "symmetry": "Ag", "allowed_in": "Raman", "gruneisen_parameter": 1.5, "slope_cm-1_per_GPa": 9.3, "kinetic_energy_and_motion": "Cl 47%, O 39%"}, {"frequency_cm-1": 118, "symmetry": "Ag", "allowed_in": "Raman", "gruneisen_parameter": 2.4, "slope_cm-1_per_GPa": 15.0, "kinetic_energy_and_motion": "Cl 60%, O 35%"}, {"frequency_cm-1": 121, "symmetry": "Bu", "allowed_in": "infrared", "gruneisen_parameter": 1.9, "slope_cm-1_per_GPa": 11.9, "kinetic_energy_and_motion": "Cl 90%"}, {"frequency_cm-1": 122, "symmetry": "Bg", "allowed_in": "Raman", "gruneisen_parameter": 1.9, "slope_cm-1_per_GPa": 12.0, "kinetic_energy_and_motion": "Cl 74%, O 23%"}, {"frequency_cm-1": 122, "symmetry": "Au", "allowed_in": "infrared", "gruneisen_parameter": 1.9, "slope_cm-1_per_GPa": 12.0, "kinetic_energy_and_motion": "Cl 83%"}, {"frequency_cm-1": 133, "symmetry": "Ag", "allowed_in": "Raman", "gruneisen_parameter": 1.6, "slope_cm-1_per_GPa": 11.3, "kinetic_energy_and_motion": "Cl 49%, O 46%"}, {"frequency_cm-1": 133, "symmetry": "Au", "allowed_in": "infrared", "gruneisen_parameter": 1.4, "slope_cm-1_per_GPa": 9.7, "kinetic_energy_and_motion": "Cl 75%"}, {"frequency_cm-1": 140, "symmetry": "Bu", "allowed_in": "infrared", "gruneisen_parameter": 1.5, "slope_cm-1_per_GPa": 11.4, "kinetic_energy_and_motion": "Cl 74%, Te 15%"}, {"frequency_cm-1": 150, "symmetry": "Bg", "allowed_in": "Raman", "gruneisen_parameter": 1.6, "slope_cm-1_per_GPa": 13.1, "kinetic_energy_and_motion": "Cl 62%, O 33%"}, {"frequency_cm-1": 181, "symmetry": "Ag", "allowed_in": "Raman", "gruneisen_parameter": 1.28, "slope_cm-1_per_GPa": 12.2, "kinetic_energy_and_motion": "O 60%, Cl 36%; turns H₆TeO₆ groups"}, {"frequency_cm-1": 185, "symmetry": "Bg", "allowed_in": "Raman", "gruneisen_parameter": 1.21, "slope_cm-1_per_GPa": 11.9, "kinetic_energy_and_motion": "O 59%, Cl 38%; turns H₆TeO₆ groups"}, {"frequency_cm-1": 200, "symmetry": "Bu", "allowed_in": "infrared", "gruneisen_parameter": 0.53, "slope_cm-1_per_GPa": 5.6, "kinetic_energy_and_motion": "O 90%; bends H₆TeO₆ groups"}, {"frequency_cm-1": 202, "symmetry": "Au", "allowed_in": "infrared", "gruneisen_parameter": 0.51, "slope_cm-1_per_GPa": 5.4, "kinetic_energy_and_motion": "O 87%; bends H₆TeO₆ groups"}, {"frequency_cm-1": 234, "symmetry": "Bu", "allowed_in": "infrared", "gruneisen_parameter": 0.31, "slope_cm-1_per_GPa": 3.8, "kinetic_energy_and_motion": "O 88%; bends H₆TeO₆ groups"}, {"frequency_cm-1": 234, "symmetry": "Au", "allowed_in": "infrared", "gruneisen_parameter": 0.32, "slope_cm-1_per_GPa": 4.0, "kinetic_energy_and_motion": "O 88%; bends H₆TeO₆ groups"}, {"frequency_cm-1": 248, "symmetry": "Bu", "allowed_in": "infrared", "gruneisen_parameter": 0.44, "slope_cm-1_per_GPa": 5.8, "kinetic_energy_and_motion": "O 90%; bends H₆TeO₆ groups"}, {"frequency_cm-1": 257, "symmetry": "Au", "allowed_in": "infrared", "gruneisen_parameter": 0.54, "slope_cm-1_per_GPa": 7.4, "kinetic_energy_and_motion": "O 88%; bends H₆TeO₆ groups"}, {"frequency_cm-1": 305, "symmetry": "Au", "allowed_in": "infrared", "gruneisen_parameter": 0.15, "slope_cm-1_per_GPa": 2.5, "kinetic_energy_and_motion": "O 74%, Te 17%; bends H₆TeO₆ groups"}, {"frequency_cm-1": 317, "symmetry": "Bu", "allowed_in": "infrared", "gruneisen_parameter": 0.14, "slope_cm-1_per_GPa": 2.4, "kinetic_energy_and_motion": "O 70%, Te 20%; bends H₆TeO₆ groups"}, {"frequency_cm-1": 318, "symmetry": "Au", "allowed_in": "infrared", "gruneisen_parameter": 0.11, "slope_cm-1_per_GPa": 1.8, "kinetic_energy_and_motion": "O 67%, Te 23%; bends H₆TeO₆ groups"}, {"frequency_cm-1": 323, "symmetry": "Bg", "allowed_in": "Raman", "gruneisen_parameter": 0.22, "slope_cm-1_per_GPa": 3.8, "kinetic_energy_and_motion": "O 91%; bends H₆TeO₆ groups"}, {"frequency_cm-1": 323, "symmetry": "Ag", "allowed_in": "Raman", "gruneisen_parameter": 0.26, "slope_cm-1_per_GPa": 4.4, "kinetic_energy_and_motion": "O 94%; bends H₆TeO₆ groups"}, {"frequency_cm-1": 324, "symmetry": "Bu", "allowed_in": "infrared", "gruneisen_parameter": 0.25, "slope_cm-1_per_GPa": 4.2, "kinetic_energy_and_motion": "O 73%, Te 16%; bends H₆TeO₆ groups"}, {"frequency_cm-1": 326, "symmetry": "Bg", "allowed_in": "Raman", "gruneisen_parameter": 0.26, "slope_cm-1_per_GPa": 4.4, "kinetic_energy_and_motion": "O 93%; bends H₆TeO₆ groups"}, {"frequency_cm-1": 329, "symmetry": "Ag", "allowed_in": "Raman", "gruneisen_parameter": 0.29, "slope_cm-1_per_GPa": 5.0, "kinetic_energy_and_motion": "O 91%; bends H₆TeO₆ groups"}, {"frequency_cm-1": 335, "symmetry": "Au", "allowed_in": "infrared", "gruneisen_parameter": 0.19, "slope_cm-1_per_GPa": 3.3, "kinetic_energy_and_motion": "O 70%, Te 20%; bends H₆TeO₆ groups"}, {"frequency_cm-1": 337, "symmetry": "Bu", "allowed_in": "infrared", "gruneisen_parameter": 0.14, "slope_cm-1_per_GPa": 2.5, "kinetic_energy_and_motion": "O 72%, Te 20%; bends H₆TeO₆ groups"}, {"frequency_cm-1": 345, "symmetry": "Bg", "allowed_in": "Raman", "gruneisen_parameter": 0.36, "slope_cm-1_per_GPa": 6.6, "kinetic_energy_and_motion": "O 89%; bends H₆TeO₆ groups"}, {"frequency_cm-1": 345, "symmetry": "Ag", "allowed_in": "Raman", "gruneisen_parameter": 0.31, "slope_cm-1_per_GPa": 5.6, "kinetic_energy_and_motion": "O 89%; bends H₆TeO₆ groups"}, {"frequency_cm-1": 524, "symmetry": "Au", "allowed_in": "infrared", "gruneisen_parameter": 0.02, "slope_cm-1_per_GPa": 0.6, "kinetic_energy_and_motion": "H 87%; bends H₆TeO₆ groups"}, {"frequency_cm-1": 526, "symmetry": "Bu", "allowed_in": "infrared", "gruneisen_parameter": 0.03, "slope_cm-1_per_GPa": 0.8, "kinetic_energy_and_motion": "H 84%; bends H₆TeO₆ groups"}, {"frequency_cm-1": 584, "symmetry": "Ag", "allowed_in": "Raman", "gruneisen_parameter": 0.09, "slope_cm-1_per_GPa": 2.9, "kinetic_energy_and_motion": "O 78%, H 22%; stretches Te–O antisymmetrically"}, {"frequency_cm-1": 586, "symmetry": "Bg", "allowed_in": "Raman", "gruneisen_parameter": 0.11, "slope_cm-1_per_GPa": 3.3, "kinetic_energy_and_motion": "O 83%, H 17%; stretches Te–O antisymmetrically"}, {"frequency_cm-1": 597, "symmetry": "Au", "allowed_in": "infrared", "gruneisen_parameter": 0.16, "slope_cm-1_per_GPa": 5.0, "kinetic_energy_and_motion": "H 89%; bends H₆TeO₆ groups"}, {"frequency_cm-1": 599, "symmetry": "Bg", "allowed_in": "Raman", "gruneisen_parameter": 0.18, "slope_cm-1_per_GPa": 5.7, "kinetic_energy_and_motion": "O 68%, H 32%; stretches Te–O antisymmetrically"}, {"frequency_cm-1": 600, "symmetry": "Ag", "allowed_in": "Raman", "gruneisen_parameter": 0.14, "slope_cm-1_per_GPa": 4.6, "kinetic_energy_and_motion": "O 79%, H 20%; stretches Te–O antisymmetrically"}, {"frequency_cm-1": 607, "symmetry": "Bu", "allowed_in": "infrared", "gruneisen_parameter": 0.12, "slope_cm-1_per_GPa": 4.0, "kinetic_energy_and_motion": "H 86%; bends H₆TeO₆ groups"}, {"frequency_cm-1": 607, "symmetry": "Ag", "allowed_in": "Raman", "gruneisen_parameter": 0.28, "slope_cm-1_per_GPa": 9.1, "kinetic_energy_and_motion": "H 70%, O 30%; bends H₆TeO₆ groups"}, {"frequency_cm-1": 617, "symmetry": "Bg", "allowed_in": "Raman", "gruneisen_parameter": 0.26, "slope_cm-1_per_GPa": 8.5, "kinetic_energy_and_motion": "O 53%, H 47%"}, {"frequency_cm-1": 627, "symmetry": "Au", "allowed_in": "infrared", "gruneisen_parameter": 0.13, "slope_cm-1_per_GPa": 4.4, "kinetic_energy_and_motion": "O 77%, Te 17%; stretches Te–O antisymmetrically"}, {"frequency_cm-1": 628, "symmetry": "Bu", "allowed_in": "infrared", "gruneisen_parameter": 0.16, "slope_cm-1_per_GPa": 5.4, "kinetic_energy_and_motion": "O 69%, Te 16%; stretches Te–O antisymmetrically"}, {"frequency_cm-1": 630, "symmetry": "Ag", "allowed_in": "Raman", "gruneisen_parameter": 0.21, "slope_cm-1_per_GPa": 6.9, "kinetic_energy_and_motion": "O 96%; stretches Te–O symmetrically"}, {"frequency_cm-1": 631, "symmetry": "Bg", "allowed_in": "Raman", "gruneisen_parameter": 0.2, "slope_cm-1_per_GPa": 6.9, "kinetic_energy_and_motion": "O 69%, H 31%; stretches Te–O"}, {"frequency_cm-1": 632, "symmetry": "Bg", "allowed_in": "Raman", "gruneisen_parameter": 0.18, "slope_cm-1_per_GPa": 6.1, "kinetic_energy_and_motion": "H 81%, O 18%; bends H₆TeO₆ groups"}, {"frequency_cm-1": 638, "symmetry": "Bu", "allowed_in": "infrared", "gruneisen_parameter": 0.16, "slope_cm-1_per_GPa": 5.6, "kinetic_energy_and_motion": "O 71%; stretches Te–O antisymmetrically"}, {"frequency_cm-1": 638, "symmetry": "Au", "allowed_in": "infrared", "gruneisen_parameter": 0.16, "slope_cm-1_per_GPa": 5.6, "kinetic_energy_and_motion": "O 70%, Te 16%; stretches Te–O antisymmetrically"}, {"frequency_cm-1": 639, "symmetry": "Ag", "allowed_in": "Raman", "gruneisen_parameter": 0.24, "slope_cm-1_per_GPa": 8.2, "kinetic_energy_and_motion": "H 92%; bends H₆TeO₆ groups"}, {"frequency_cm-1": 649, "symmetry": "Ag", "allowed_in": "Raman", "gruneisen_parameter": -0.06, "slope_cm-1_per_GPa": -2.1, "kinetic_energy_and_motion": "H 94%; bends H₆TeO₆ groups"}, {"frequency_cm-1": 655, "symmetry": "Au", "allowed_in": "infrared", "gruneisen_parameter": 0.15, "slope_cm-1_per_GPa": 5.4, "kinetic_energy_and_motion": "O 72%, Te 15%; stretches Te–O antisymmetrically"}, {"frequency_cm-1": 663, "symmetry": "Bu", "allowed_in": "infrared", "gruneisen_parameter": 0.1, "slope_cm-1_per_GPa": 3.6, "kinetic_energy_and_motion": "H 64%, O 30%; bends H₆TeO₆ groups"}, {"frequency_cm-1": 667, "symmetry": "Bg", "allowed_in": "Raman", "gruneisen_parameter": 0.05, "slope_cm-1_per_GPa": 1.9, "kinetic_energy_and_motion": "H 93%; bends H₆TeO₆ groups"}, {"frequency_cm-1": 680, "symmetry": "Bu", "allowed_in": "infrared", "gruneisen_parameter": 0.1, "slope_cm-1_per_GPa": 3.6, "kinetic_energy_and_motion": "O 55%, H 31%; stretches Te–O antisymmetrically"}, {"frequency_cm-1": 686, "symmetry": "Au", "allowed_in": "infrared", "gruneisen_parameter": 0.08, "slope_cm-1_per_GPa": 2.9, "kinetic_energy_and_motion": "H 81%, O 16%; bends H₆TeO₆ groups"}, {"frequency_cm-1": 1055, "symmetry": "Ag", "allowed_in": "Raman", "gruneisen_parameter": 0.08, "slope_cm-1_per_GPa": 4.6, "kinetic_energy_and_motion": "H 93%; bends H₆TeO₆ groups"}, {"frequency_cm-1": 1071, "symmetry": "Bg", "allowed_in": "Raman", "gruneisen_parameter": 0.08, "slope_cm-1_per_GPa": 4.7, "kinetic_energy_and_motion": "H 93%; bends H₆TeO₆ groups"}, {"frequency_cm-1": 1073, "symmetry": "Bu", "allowed_in": "infrared", "gruneisen_parameter": 0.08, "slope_cm-1_per_GPa": 4.7, "kinetic_energy_and_motion": "H 93%; bends H₆TeO₆ groups"}, {"frequency_cm-1": 1080, "symmetry": "Au", "allowed_in": "infrared", "gruneisen_parameter": 0.07, "slope_cm-1_per_GPa": 4.2, "kinetic_energy_and_motion": "H 93%; bends H₆TeO₆ groups"}, {"frequency_cm-1": 1083, "symmetry": "Ag", "allowed_in": "Raman", "gruneisen_parameter": 0.12, "slope_cm-1_per_GPa": 6.9, "kinetic_energy_and_motion": "H 93%; bends H₆TeO₆ groups"}, {"frequency_cm-1": 1087, "symmetry": "Bg", "allowed_in": "Raman", "gruneisen_parameter": 0.14, "slope_cm-1_per_GPa": 8.0, "kinetic_energy_and_motion": "H 93%; bends H₆TeO₆ groups"}, {"frequency_cm-1": 1093, "symmetry": "Bu", "allowed_in": "infrared", "gruneisen_parameter": 0.11, "slope_cm-1_per_GPa": 6.4, "kinetic_energy_and_motion": "H 93%; bends H₆TeO₆ groups"}, {"frequency_cm-1": 1097, "symmetry": "Au", "allowed_in": "infrared", "gruneisen_parameter": 0.14, "slope_cm-1_per_GPa": 8.3, "kinetic_energy_and_motion": "H 92%; bends H₆TeO₆ groups"}, {"frequency_cm-1": 1099, "symmetry": "Bg", "allowed_in": "Raman", "gruneisen_parameter": 0.09, "slope_cm-1_per_GPa": 5.2, "kinetic_energy_and_motion": "H 93%; bends H₆TeO₆ groups"}, {"frequency_cm-1": 1110, "symmetry": "Au", "allowed_in": "infrared", "gruneisen_parameter": 0.11, "slope_cm-1_per_GPa": 6.3, "kinetic_energy_and_motion": "H 93%; bends H₆TeO₆ groups"}, {"frequency_cm-1": 1114, "symmetry": "Ag", "allowed_in": "Raman", "gruneisen_parameter": 0.12, "slope_cm-1_per_GPa": 7.2, "kinetic_energy_and_motion": "H 93%; bends H₆TeO₆ groups"}, {"frequency_cm-1": 1116, "symmetry": "Bu", "allowed_in": "infrared", "gruneisen_parameter": 0.12, "slope_cm-1_per_GPa": 7.1, "kinetic_energy_and_motion": "H 92%; bends H₆TeO₆ groups"}, {"frequency_cm-1": 3283, "symmetry": "Ag", "allowed_in": "Raman", "gruneisen_parameter": -0.08, "slope_cm-1_per_GPa": -14.2, "kinetic_energy_and_motion": "H 94%; stretches O–H"}, {"frequency_cm-1": 3285, "symmetry": "Au", "allowed_in": "infrared", "gruneisen_parameter": -0.08, "slope_cm-1_per_GPa": -13.2, "kinetic_energy_and_motion": "H 94%; stretches O–H"}, {"frequency_cm-1": 3286, "symmetry": "Bu", "allowed_in": "infrared", "gruneisen_parameter": -0.08, "slope_cm-1_per_GPa": -13.1, "kinetic_energy_and_motion": "H 94%; stretches O–H"}, {"frequency_cm-1": 3291, "symmetry": "Bg", "allowed_in": "Raman", "gruneisen_parameter": -0.08, "slope_cm-1_per_GPa": -13.3, "kinetic_energy_and_motion": "H 94%; stretches O–H"}, {"frequency_cm-1": 3420, "symmetry": "Ag", "allowed_in": "Raman", "gruneisen_parameter": -0.15, "slope_cm-1_per_GPa": -28.1, "kinetic_energy_and_motion": "H 94%; stretches O–H"}, {"frequency_cm-1": 3426, "symmetry": "Au", "allowed_in": "infrared", "gruneisen_parameter": -0.15, "slope_cm-1_per_GPa": -28.0, "kinetic_energy_and_motion": "H 94%; stretches O–H"}, {"frequency_cm-1": 3427, "symmetry": "Bu", "allowed_in": "infrared", "gruneisen_parameter": -0.15, "slope_cm-1_per_GPa": -27.7, "kinetic_energy_and_motion": "H 94%; stretches O–H"}, {"frequency_cm-1": 3455, "symmetry": "Bg", "allowed_in": "Raman", "gruneisen_parameter": -0.14, "slope_cm-1_per_GPa": -26.1, "kinetic_energy_and_motion": "H 94%; stretches O–H"}, {"frequency_cm-1": 3467, "symmetry": "Bg", "allowed_in": "Raman", "gruneisen_parameter": -0.1, "slope_cm-1_per_GPa": -18.4, "kinetic_energy_and_motion": "H 94%; stretches O–H"}, {"frequency_cm-1": 3469, "symmetry": "Au", "allowed_in": "infrared", "gruneisen_parameter": -0.11, "slope_cm-1_per_GPa": -19.8, "kinetic_energy_and_motion": "H 94%; stretches O–H"}, {"frequency_cm-1": 3473, "symmetry": "Bu", "allowed_in": "infrared", "gruneisen_parameter": -0.1, "slope_cm-1_per_GPa": -19.3, "kinetic_energy_and_motion": "H 94%; stretches O–H"}, {"frequency_cm-1": 3477, "symmetry": "Ag", "allowed_in": "Raman", "gruneisen_parameter": -0.1, "slope_cm-1_per_GPa": -19.4, "kinetic_energy_and_motion": "H 94%; stretches O–H"}], "bulk_modulus_GPa": 19, "percent_change_of_axes_for_1_percent_of_volume": {"a": 0.35, "b": 0.29, "c": 0.38}}, "ground_state": {"method": "r²SCAN", "program": "dft", "energy_above_hull_meV_per_atom": 0, "magnetic_order": "none"}, "notes_on_the_results": {"notes": ["A separate calculation of its harmonic spectrum, by frozen waves, found no imaginary mode at its own wavevectors."]}, "run_times": {"this_property": ["r²SCAN relaxation in a fixed cell, 9 runs (34 atoms, 90 k-points): from 23 s (2 steps) to 51 s (5 steps) on 16 vCPUs (AMD EPYC), summing to 5.0 min.", "r²SCAN DFPT Γ-point phonons with their ground state, 3 runs (34 atoms, 20 k-points): 77 to 87 s each on 16 vCPUs (Intel Xeon), summing to 4.0 min.", "Together these used 2.4 vCPU-hours."]}}